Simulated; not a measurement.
{"formula": "SrBi2Ta2O9", "space_group": "Aea2", "property": "Seebeck coefficient against doping and temperature", "of": {"carriers": "holes"}, "method": {"name": "Boltzmann equation at a constant relaxation time, on HSE06's bands with spin–orbit coupling, as our own script fitted them to its levels and r²SCAN's", "program": "The DFT code and BoltzTraP2 26.3.1", "known_error": "In our only tests with gaps over 1 eV in r²SCAN, on three oxides and TiCoSb, whose gaps reach 2.2 eV, it fell short of all 14 measured coefficients, typically by a third."}, "notes": ["BoltzTraP2 interpolated the bands from 159 k-points that symmetry leaves distinct, and misses further points near the edges by about 2 meV.", "Each mass is that of one parabolic band with as many holes and the same conductivity or Seebeck coefficient.", "The values without an axis are for grains of all orientations side by side.", "While one sign of carrier conducts, the coefficient depends on how the relaxation time changes with energy, and not on its length. The second set of values has scattering in proportion to the density of states, which in doped crystals missed measurements by more, nearly always falling short, and sometimes had the wrong sign.", "Doping only moves the Fermi level in the static crystal's bands, which is crude at 10²¹ per cm³. Phonon drag and polarons are left out, and whether the crystal can be so doped or so heated isn't calculated."], "caution": "Some of these results are doubtful; see the notes after them.", "structure": {"cell": {"a": 5.554, "b": 25.159, "c": 5.585}, "sites": [["Sr", "4a", 0, 0, 0], ["Bi", "8b", -0.0065, 0.2003, 0.1081], ["Ta", "8b", -0.0004, 0.0833, 0.5016], ["O", "4a", 0, 0, 0.4866], ["O", "8b", -0.0113, 0.158, 0.477], ["O", "8b", 0.2384, 0.076, 0.2304], ["O", "8b", 0.2405, 0.4256, 0.2508], ["O", "8b", 0.2545, 0.2499, 0.8035]], "relaxed_in": "r²SCAN", "starting_structure": "a calculated one from the Open Quantum Materials Database"}, "values": {"net_doping_per_cm3": [1e+18, 1e+19, 1e+20, 1e+21], "seebeck_coefficient_microvolt_per_K": {"300 K": [684, 486, 290, 123], "600 K": [778, 580, 382, 194], "900 K": [823, 625, 427, 232]}, "seebeck_coefficient_with_scattering_by_density_of_states_microvolt_per_K": {"300 K": [630, 432, 237, 62], "600 K": [718, 520, 323, 140], "900 K": [776, 578, 380, 192]}, "seebeck_coefficient_by_axis_microvolt_per_K": {"a": {"300 K": [684, 486, 290, 117], "600 K": [773, 575, 378, 189], "900 K": [817, 619, 421, 226]}, "b": {"300 K": [678, 481, 290, 144], "600 K": [793, 595, 398, 211], "900 K": [839, 640, 442, 247]}, "c": {"300 K": [684, 486, 290, 127], "600 K": [781, 583, 386, 198], "900 K": [827, 629, 431, 236]}}, "conductivity_over_relaxation_time_1e18_per_ohm_m_s": {"300 K": [0.011, 0.11, 1.1, 9.8], "600 K": [0.009, 0.09, 0.9, 8.4], "900 K": [0.0077, 0.077, 0.77, 7.3]}, "conductivity_over_relaxation_time_by_axis_1e18_per_ohm_m_s": {"a": {"300 K": [0.017, 0.17, 1.7, 15], "600 K": [0.014, 0.14, 1.4, 13], "900 K": [0.012, 0.12, 1.2, 11]}, "b": {"300 K": [0.0017, 0.017, 0.16, 1.5], "600 K": [0.0015, 0.015, 0.15, 1.5], "900 K": [0.0014, 0.014, 0.14, 1.4]}, "c": {"300 K": [0.014, 0.14, 1.4, 12], "600 K": [0.012, 0.12, 1.2, 11], "900 K": [0.01, 0.1, 1.0, 9.7]}}, "fermi_level_below_the_valence_band_top_eV": {"300 K": [-0.14, -0.08, -0.02, 0.07], "600 K": [-0.34, -0.22, -0.1, 0.03], "900 K": [-0.57, -0.39, -0.21, -0.02]}, "conductivity_mass_in_electron_masses": {"300 K": [2.6, 2.6, 2.7, 2.9], "600 K": [3.1, 3.1, 3.1, 3.4], "900 K": [3.6, 3.6, 3.7, 3.8]}, "seebeck_mass_in_electron_masses": {"300 K": [4.4, 4.4, 4.4, 4.6], "600 K": [4.5, 4.5, 4.5, 4.6], "900 K": [4.3, 4.3, 4.3, 4.2]}, "highest_power_factor_over_relaxation_time_1e10_W_per_m_K2_s": {"300 K": 15, "600 K": 32, "900 K": 39}, "doping_at_that_power_factor_per_cm3": {"300 K": 1e+21, "600 K": 1e+21, "900 K": 1e+21}, "seebeck_coefficient_at_that_power_factor_microvolt_per_K": {"300 K": 123, "600 K": 194, "900 K": 232}, "gap_of_these_bands_eV": 3.72}, "ground_state": {"method": "r²SCAN", "program": "dft", "energy_above_hull_meV_per_atom": 5, "magnetic_order": "none"}, "notes_on_the_results": {"notes": ["The bands are r²SCAN's, corrected by a fit to HSE06's own levels at 48 k-points. Near the edges the fit misses a point that is left out of it by about 13 meV, on average.", "The bands have a gap of 3.72 eV, against a gap of 2.84 eV in r²SCAN with spin–orbit coupling.", "Within 0.3 eV of their top, the valence bands have maxima at the zone-boundary point k = (0.5, 0.5, 0.5) (one valley, shared by 2 bands), at a point near k = (0.5, 0.01, 0.46) (2 valleys, 0.06 eV lower), at the zone-boundary point k = (0.5, 0.5, 0.5) (one valley, 0.09 eV lower), at Γ (one valley, 0.11 eV lower) and further off at other points. Here k is in the reciprocal axes of the conventional cell. Near the valence band's top the fit misses one of HSE06's own levels by 68 meV, so a valley there may be only the fit's, and the holes' masses and coefficients may be well off. Near the conduction band's bottom the fit misses one of HSE06's own levels by 30 meV. Valleys with a barrier of under 15 meV between them count as one.", "The highest power factor is sought among the dopings of 10¹⁷ to 10²¹ per cm³ that give the coefficient the carriers' own sign, and leave the Fermi level within 0.5 eV of the gap. At 300, 600 and 900 K it is still rising at one of those limits.", "The remaining notes are on the crystal's structure and ground state.", "The crystal lies 5 meV per atom above another structure of this formula, a measured one (COD 1525918) in space group Cmc2_1.", "Without spin–orbit coupling, a wide gap in r²SCAN of an oxide of Bi is typically within about 10% of the measured edge of absorption."]}, "run_times": {"this_property": ["r²SCAN+SOC single point with band energies, 7 runs (28 atoms, 32 k-points): from 30 s (bands at 8 k-points) to 2.0 min (bands at 62 k-points) on 16 vCPUs (AMD EPYC), summing to 8.2 min.", "Gaussian-process model of a hybrid's correction to the bands, 4 runs: 2 to 3 s each on 4 vCPUs (AMD EPYC), summing to 9 s.", "HSE06+SOC single point with band energies, 7 runs (28 atoms, 15 k-points, bands at 6 k-points, light settings): 1.9 to 2.4 min each on 32 vCPUs (AMD EPYC), summing to 16 min.", "BoltzTraP2, band interpolation and Boltzmann transport (28 atoms, 44 bands, 159 irreducible k-points): 9 s on 4 vCPUs (AMD EPYC).", "BoltzTraP2, band interpolation and search for valleys (28 atoms, 44 bands, 159 irreducible k-points): 3 s on 4 vCPUs (AMD EPYC).", "Together these used 11 vCPU-hours."]}}